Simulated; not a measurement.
{"property": "binding of a point defect to a dislocation", "host": "InP", "host_structure": "zinc-blende", "dislocation": "perfect screw dislocation", "burgers_vector": "1/2⟨110⟩, 4.18 Å long", "line": "⟨110⟩", "form": "glide set, reconstructed with a double period, which in r²SCAN lies 0.01 eV/Å above the lowest form found", "defect": "In vacancy", "series": ["Substitutes for In, and its vacancy, at the perfect screw dislocation (glide set) in InP, by defect", "In vacancy at the dislocations of InP, by dislocation"], "definition": "The defect's energy in the perfect crystal less that at its best place found at the core, each over the same cell without it, so that a positive value means attraction. The defect is defined by the atoms added and removed, and may take any shape. The main value has the Fermi level at the middle of each method's own gap, and on each side the charge that HSE06 makes stable there, among those found. The cores' own bands keep their filling.", "cell": "A periodic cell of 576 atoms, 16.7 Å long along the line, has two straight dislocations of opposite sign. Each lies 20 Å from the nearest other, and the cell was strained to cancel its mean stress, except along the line. They were begun undissociated, and the cell is too small for widely split partials. One dislocation takes the defect.", "method": "Plane-wave PAW DFT in our DFT code, at 0 K, with no vibrations or spin–orbit coupling. Every run has a cutoff of 330 eV (the middle of its fade, and below the program's default for many elements) and Gaussian smearing of 0.01 eV. r²SCAN relaxed the structures, at its own lattice. The values in HSE06 and a dielectric-dependent r²SCAN hybrid (10.3% exact exchange, which is 1/ε∞ in r²SCAN) are single points on those. Each supercell's energy follows our DFT code's search for lower electronic states, magnetic ones included. The reference is a perfect supercell of 576 atoms with the same length along the line. Forces are under 0.02 eV/Å, at the k-point (¼, ¼, ¼). Charged cells have Kumagai and Oba's correction, with r²SCAN's static permittivity (a mean of 12.7), and the two cells are aligned by the potential at the atoms farthest from the cores. A charge counts only where our own test finds its carriers bound to the defect, and not spread through the cell or along a core. A carrier that only a hybrid's own relaxation would trap is missed.", "search": "At the core the learned potential PET-MAD made 64 relaxations, from unlike sites and from random leaps. At each charge of the main search another learned potential relaxed 44 starts. In 128 more in all, a neighbour had filled the vacancy. DFT relaxed 44 structures: the lowest of those and some sites picked for their strain or bonding, and at other charges its own lowest and some with a bond opened. The perfect crystal was searched likewise, with 25 in DFT.", "known_errors": "This kind of calculation missed its small check against measurements. In Si, r²SCAN binds neutral O 44% and neutral B 90% more strongly than measured, and neutral Au 53% more weakly, though measurements average over sites. A weaker check of sites, mostly against images of nitride alloys, passed with 9 of 10: in eight cases in GaN, AlN and diamond (four from one experiment) r²SCAN puts the solute on the observed side of the core, as its size alone would, and in GaN it picks the dislocation that gathers more Al, but not the one that gathers more Mg. Binding energies in other hosts, and the charge levels, are unchecked. In 15 repeats, a cell with 1.8 times the atoms changed r²SCAN's binding by 0.025 eV (3%) on average, and by up to 0.08 eV (20%) for a charged dopant in GaAs. In 5, a longer line changed it by 0.016 eV (1%) on average. In 29 random cases, two searches from different seeds, one twice as wide and neither with exchanges of atoms, gave main values within 0.05 eV in 25. For a vacancy and an interstitial in SiC they differed by 0.6 and 0.7 eV (19 and 66%). In 6 cases the energy at some charge differed by over 0.1 eV, so the other charges and the levels are less sure. On 67 bindings in 14 semiconductors, r²SCAN in VASP differed by 0.024 eV (2%) on average, and at most by 0.18 eV (43%), for Cu in InP. That leaves out five in which VASP ended in another spin state, and those in which it gave no value. In 58 tests of r²SCAN, PBEsol and RPBE on small cells, these settings gave forces within 0.5% of those at 600 eV with the default cores.", "doubts": ["Some of these results are doubtful; see the notes after them."], "charge": {"at_the_core": 1, "in_the_perfect_crystal": 1}, "binding_energy_eV": {"r²SCAN": 1.55, "HSE06": 1.62, "dielectric-dependent r²SCAN hybrid": 1.65}, "agreement": "All find attraction. They span 0.10 eV, or 6% of their mean size.", "by_charge": {"+3": {"r²SCAN at the core": "2 P + 1 In at 2.23–2.63 Å from the defect's middle, 0.0 μB, but not stable while the clean core is neutral, so the core itself may hold these carriers", "r²SCAN in the perfect crystal": "1 P + 3 In at 2.58–3.09 Å from the defect's middle, 0.0 μB"}, "+2": {"r²SCAN at the core": "2 In + 1 P at 2.13–2.48 Å from the defect's middle, 1.0 μB, but not stable while the clean core is neutral, so the core itself may hold these carriers", "r²SCAN in the perfect crystal": "3 In + 1 P at 2.59–2.72 Å from the defect's middle, 1.0 μB, and metastable, as freeing carriers to a band gains 0.14 eV"}, "+1": {"r²SCAN at the core": "3 In + 1 P at 2.10–2.61 Å from the defect's middle, 0.0 μB", "r²SCAN in the perfect crystal": "3 In + 1 P at 2.10–2.80 Å from the defect's middle, 0.0 μB", "binding_eV": {"r²SCAN": 1.55, "HSE06": 1.62}}, "0": {"r²SCAN at the core": "3 P at 2.07–2.52 Å from the defect's middle, 1.0 μB", "r²SCAN in the perfect crystal": "3 In + 1 P at 1.89–2.63 Å from the defect's middle, 1.0 μB", "binding_eV": {"r²SCAN": 1.53}}, "−1": {"r²SCAN at the core": "3 P at 2.02–2.45 Å from the defect's middle, 0.0 μB", "r²SCAN in the perfect crystal": "4 P at 2.24–2.58 Å from the defect's middle, 2.0 μB, and metastable, as freeing carriers to a band gains 0.08 eV"}, "−2": {"r²SCAN at the core": "3 P at 2.02–2.45 Å from the defect's middle, 1.0 μB, and metastable, as freeing carriers to a band gains 0.29 eV", "r²SCAN in the perfect crystal": "4 P at 2.24–2.59 Å from the defect's middle, 1.0 μB"}, "−3": {"r²SCAN at the core": "3 P + 1 In at 2.03–2.63 Å from the defect's middle, 0.0 μB, and metastable, as freeing carriers to a band gains 0.46 eV", "r²SCAN in the perfect crystal": "4 P at 2.24 Å from the defect's middle, 0.0 μB"}}, "charge_levels": {"about": "Transitions between the charges that count, in eV above the perfect crystal's valence edge, so with no shallow, hydrogen-like ones. HSE06 has only the charges that r²SCAN makes stable in or near its gap, at the core or in the crystal. The core's are given only within the window in which the clean core stays neutral, as judged by the clean array's bands and by opening a bond to trap two carriers.", "r²SCAN": {"crystal's_gap": 1.03, "in_the_perfect_crystal": {"+3/+1": 0.07, "+1/−3": 0.79}, "window": [0.25, 0.93], "at_the_core": {"+1/−1": 0.63}, "binding_eV_with_the_Fermi_level_at_the_window's_ends": [1.55, 1.6]}, "HSE06": {"crystal's_gap": 1.36, "in_the_perfect_crystal": {"+3/+1": 0.39, "+1/−3": 1.08}, "window": [0.55, 1.25], "at_the_core": {"+1/−1": 0.89}, "binding_eV_with_the_Fermi_level_at_the_window's_ends": [1.62, 1.66]}}, "by_place": {"about": "r²SCAN's binding at each unlike place that it relaxed, with the charge −3 there and in the perfect crystal. It leaves out 4 where the defect didn't hold that charge or the other dislocation changed, which may be lower.", "columns": ["x from the core's middle (Å)", "y", "the clean site's volume (% over the crystal's)", "nearest atoms", "binding (eV)"], "rows": [[-1.3, 0.9, 10.8, "3 P + 1 In at 2.03–2.63 Å from the defect's middle", 0.94], [10.0, -9.5, 0.1, "4 P at 2.24–2.26 Å from the defect's middle", 0.04, "between the dislocations"]]}, "structures_in_r²SCAN": {"about": "Of the main states. Atoms are given in Å from the middle of the defect, with z along the line, and at the core y normal to {111}. The crystal's nearest neighbours are 2.56 Å apart.", "clean_core": {"period_ang": 8.35, "in_8.35_ang_of_line": {"rings_of_3_4_5_or_7_atoms": {"5": 4, "7": 8}, "atoms_without_their_four_usual_neighbours": {"In bonded to 1 In and 3 P": 2, "P bonded to 3 In and 1 P": 2}}, "shortest_and_longest_bonds_ang": {"In–P": [2.52, 2.69], "P–P": [2.26, 2.26], "In–In": [2.95, 2.95]}, "least_and_greatest_bond_angle_deg": [90, 128]}, "at_the_core": {"ang_from_the_core's_middle": 3.6, "nearest_atoms": "3 In + 1 P at 2.10–2.61 Å from the defect's middle", "moment_added_to_the_cell_muB": 0.0, "charge_correction_eV": 0.06, "shape": "An atom of the other element has filled the vacancy, which leaves an antisite and a vacancy of that element.", "atoms": ["In -1.02 0.36 1.80", "P 1.85 1.10 -0.78", "In 0.04 -2.20 0.81", "In -0.68 1.07 -2.29", "P -1.21 3.04 1.51", "P 1.22 -3.21 -1.28", "P -3.20 0.07 -1.96", "P 3.65 0.04 -1.52", "P -2.23 -3.43 0.50", "P 2.34 3.26 -0.94", "P -3.54 -0.07 2.14", "P -0.06 -0.08 4.25", "In 0.12 -2.49 -3.60", "P 0.10 -0.02 -4.41", "In 1.08 4.12 1.21", "In -3.40 -2.50 -1.62", "In 3.66 -2.54 -0.86", "P -1.20 3.52 -2.61"]}, "in_the_perfect_crystal": {"nearest_atoms": "3 In + 1 P at 2.10–2.80 Å from the defect's middle", "moment_added_to_the_cell_muB": 0.0, "charge_correction_eV": 0.06, "shape": "An atom of the other element has filled the vacancy, which leaves an antisite and a vacancy of that element.", "atoms": ["In -0.95 0.47 1.82", "In -0.04 -2.10 0.27", "P -1.23 0.89 -2.16", "In 2.66 0.89 0.08", "P -1.14 3.13 1.97", "P 1.11 -3.21 -1.88", "P -3.38 0.16 -2.22", "P -3.50 -0.02 2.03", "P -2.34 -3.31 0.03", "P -0.22 0.16 -4.05", "P -1.28 3.15 -2.24", "P 3.57 -0.01 -2.08", "P 2.37 3.39 -0.01", "P 0.01 -0.04 4.18", "P 1.20 -3.39 2.14", "P 3.64 -0.04 2.18"]}}, "notes_on_the_results": {"doubts": ["This form of the core is metastable, and its atoms have moved, so part of the binding may be its own fall towards a lower form."]}, "run_times": ["r²SCAN relaxation of the host alone in the dipole's cell, with a search for lower electronic states, in our DFT code (576 atoms): 54 s on one H200.", "a search of a defect's sites and shapes, with the learned potential PET-MAD, 2 runs (576 atoms): 249 to 350 s each on 16 vCPUs (AMD EPYC).", "r²SCAN relaxation of the defect in the dipole's cell, with a search for lower electronic states, in our DFT code, 30 runs (575 atoms): 48 to 289 s each on one H200.", "r²SCAN relaxation of the defect in the dipole's cell, with a search for lower electronic states, in our DFT code, 14 runs (575 atoms): 55 to 335 s each on one H100.", "relaxations with a learned potential, and not DFT, 22 runs (575 atoms): 5 to 21 s each on one shared H100.", "HSE06 single point of the defect in the dipole's cell, with a search for lower electronic states, in our DFT code, 2 runs (575 atoms): 106 to 109 s each on one H200.", "HSE06 single point of the host alone in the dipole's cell, with a search for lower electronic states, in our DFT code (576 atoms): 109 s on one H200.", "HSE06 single point of the defect in the dipole's cell, with a search for lower electronic states, in our DFT code, 2 runs (575 atoms): 114 to 119 s each on one H100.", "r²SCAN relaxation of carriers that the clean core traps, in the dipole's cell, with a search for lower electronic states, in our DFT code, 3 runs (576 atoms): 59 to 450 s each on one H200.", "r²SCAN relaxation of carriers that the clean core traps, in the dipole's cell, with a search for lower electronic states, in our DFT code (576 atoms): 65 s on one H100.", "HSE06 single point of carriers that the clean core traps, in the dipole's cell, with a search for lower electronic states, in our DFT code, 2 runs (576 atoms): 107 to 114 s each on one H200.", "dielectric-dependent r²SCAN hybrid single point of the defect in the dipole's cell, with a search for lower electronic states, in our DFT code (575 atoms): 156 s on one H100.", "dielectric-dependent r²SCAN hybrid single point of the host alone in the dipole's cell, with a search for lower electronic states, in our DFT code (576 atoms): 151 s on one H100.", "r²SCAN relaxation of the host alone in the perfect supercell, with a search for lower electronic states, in our DFT code (576 atoms): 46 s on one H100.", "r²SCAN relaxation of the defect in the perfect supercell, with a search for lower electronic states, in our DFT code, 11 runs (575 atoms): 55 to 351 s each on one H200.", "r²SCAN relaxation of the defect in the perfect supercell, with a search for lower electronic states, in our DFT code, 14 runs (575 atoms): 50 to 121 s each on one H100.", "HSE06 single point of the defect in the perfect supercell, with a search for lower electronic states, in our DFT code, 2 runs (575 atoms): 114 to 126 s each on one H100.", "HSE06 single point of the host alone in the perfect supercell, with a search for lower electronic states, in our DFT code (576 atoms): 111 s on one H200.", "HSE06 single point of the defect in the perfect supercell, with a search for lower electronic states, in our DFT code (575 atoms): 113 s on one H200.", "dielectric-dependent r²SCAN hybrid single point of the defect in the perfect supercell, with a search for lower electronic states, in our DFT code (575 atoms): 159 s on one H100.", "dielectric-dependent r²SCAN hybrid single point of the host alone in the perfect supercell, with a search for lower electronic states, in our DFT code (576 atoms): 148 s on one H200."]}